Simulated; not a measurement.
{"formula": "Ta4MoAs4", "space_group": "I4/m", "property": "relaxed structure and formation energy", "method": {"name": "r²SCAN", "program": "dft", "known_error": "On compounds other than oxides and halides in our tests, it missed measured formation enthalpies by 0.06 eV per atom and volumes by 1.6% on average. Its competing phases and elements may have used any of our builds. Put on one zero, their energies agreed within 0.13 meV per atom in nine of ten, but about one magnetic run in fifty ended in another state."}, "notes": ["A learned potential took the relaxation's first steps, and DFT finished it. No distortion of lower symmetry was looked for, except any that an order of spins or orbitals brings, so the crystal may be unstable against one.", "The values with spin–orbit coupling rest on a further run, with no atom moved. All the others leave it out.", "The hull is built from a list of measured and predicted phases of these elements, in the same method. Most of those were relaxed by a learned potential and then loosely by DFT, which in a few left the potential's cell as it was.", "In our tests the cohesive energies of 22 transition metals missed by 0.4 eV per atom on average, and a compound carries its elements' errors in proportion.", "The states at the Fermi level are averaged over about 0.1 eV.", "The formation energy is relative to bcc Ta, bcc Mo and black As (not its usual form).", "Our list of phases has no other structure of this formula, so none was compared."], "values": {"formation_energy_eV_per_atom": -0.577, "energy_above_hull_meV_per_atom": 0, "cohesive_energy_eV_per_atom": 6.01, "band_gap_eV": 0.0, "states_at_fermi_level_per_eV_per_atom": 0.3, "unenhanced_sommerfeld_coefficient_mJ_per_K2_per_mol_of_atoms": 0.71, "density_g_per_cm3": 11.32, "volume_Å3_per_atom": 18.24, "magnetic_order": "none", "formation_energy_with_spin_orbit_eV_per_atom": -0.581, "band_gap_with_spin_orbit_eV": 0.0, "states_at_fermi_level_with_spin_orbit_per_eV_per_atom": 0.26, "dimensions_of_bonding": 3, "is_polar": false, "nearest_neighbours_Å": {"Ta–As": 2.62, "Mo–As": 2.81}, "neighbours": {"Ta": "5 As (3 at 2.62 and 2 at 2.67 Å), 2 Mo at 2.83 Å and 6 Ta (2 at 3.17, 2 at 3.18 and 2 at 3.45 Å)", "Mo": "4 As at 2.81 Å and 8 Ta at 2.83 Å", "As": "5 Ta (3 at 2.62 and 2 at 2.67 Å) and 1 Mo at 2.81 Å"}, "shortest_distances_of_other_pairs_Å": {"Mo–Mo": 3.45}, "lowest_mixture_of_other_formulas": [{"formula": "TaAs", "space_group": "I4_1md", "share_of_atoms": 0.847, "formation_energy_eV_per_atom": -0.636, "structure_is_from": "the Materials Project"}, {"formula": "TaMo4", "space_group": "I4/mmm", "share_of_atoms": 0.106, "formation_energy_eV_per_atom": -0.115, "structure_is_from": "Alexandria"}, {"formula": "Mo5As4", "space_group": "I4/m", "share_of_atoms": 0.048, "formation_energy_eV_per_atom": -0.315, "structure_is_from": "the Materials Project"}], "energy_above_that_mixture_meV_per_atom": -12}, "structure": {"cell": {"a": 9.749, "c": 3.455}, "sites": [["Ta", "8h", 0.3074, 0.3737, 0], ["Mo", "2a", 0, 0, 0], ["As", "8h", 0.0542, 0.2829, 0]], "relaxed_in": "r²SCAN", "before_relaxation": {"source": "a calculated one, made by putting other elements into a structure from the Materials Project or the Crystallography Open Database and relaxing it with the learned potential PET-OMat", "space_group": "I4/m", "cell": {"a": 9.843, "c": 3.434}, "sites": [["Ta", "8h", 0.3059, 0.3754, 0], ["Mo", "2a", 0, 0, 0], ["As", "8h", 0.0568, 0.2849, 0]]}}, "notes_on_the_results": {"notes": ["Through its 5 As, Ta shares edges with 6 Ta and 2 Mo, and corners with 8 Ta (Ta–As–Ta 125 to 138°) and 1 Mo. Through its 4 As, Mo shares edges with 8 Ta, and corners with 4 Ta.", "No lower state came from starting with parallel spins."]}, "run_times": {"relaxation_and_ground_state": ["The learned potential PET-MAD, first guess at the structure, which DFT may not use (9 atoms): 12 s on 4 vCPUs (AMD EPYC).", "r²SCAN single point, 5 runs (9 atoms): from 4 s (192 k-points, light settings) to 16 s (625 k-points) on 4 vCPUs, summing to 52 s.", "r²SCAN relaxation (9 atoms, 324 k-points, 6 steps): 19 s on 4 vCPUs (Intel Xeon 6975P-C).", "r²SCAN single point with band energies, 2 runs (9 atoms, 324 k-points): 3 s (bands at 180 k-points) and 3 s (bands at 661 k-points) on one H100 GPU.", "r²SCAN single point with band energies, 2 runs (9 atoms, 324 k-points): 9 s (bands at 30 k-points) and 14 s (bands at 34 k-points) on 4 vCPUs (Intel Xeon 6975P-C).", "r²SCAN single point with density of states (9 atoms, 135 k-points, 1,080-point k-mesh for the density of states): 19 s on 4 vCPUs (Intel Xeon 6975P-C).", "r²SCAN+SOC single point with density of states (9 atoms, 135 k-points, 1,080-point k-mesh for the density of states): 96 s on 4 vCPUs (Intel Xeon Platinum 8259CL).", "Together these used 15 vCPU-minutes and 6 s of an H100."]}}